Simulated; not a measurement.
{"formula": "RbBe2(BO3)F2", "space_group": "R32", "property": "elastic stiffness", "method": {"name": "r²SCAN, from the stresses under strains of about 1% with the atoms relaxed, at 0 K", "program": "dft", "known_error": "In our tests of r²SCAN on semiconductors and insulators without moments, the bulk modulus was typically 6% from the measured one (167 crystals), and the shear modulus 4%, mostly too high (57)."}, "notes": ["The constants are the independent ones, in Voigt's notation, with x along a and y in the plane of a and b.", "The first three moduli are a polycrystal's, as Hill's means of Reuss's and Voigt's bounds, and they give the sound speeds and the Debye temperature. The hydrostatic bulk modulus is a single crystal's, in the limit of zero pressure. The minimum conductivity is Cahill's estimate of what vibrations alone would carry in the same solid fully disordered, at high temperature, and isn't the crystal's.", "An elastically stable crystal can still have unstable vibrations.", "The remaining notes are on the crystal's structure and ground state.", "The gap in r²SCAN is typically 20 to 30% too narrow, by our tests."], "caution": "Some of these results are doubtful; see the notes after them.", "values": {"bulk_modulus_GPa": 55.9, "shear_modulus_GPa": 39.5, "young_modulus_GPa": 95.8, "poisson_ratio": 0.21, "elastically_stable": true, "elastic_constants_GPa": {"C11": 225, "C12": 62.5, "C13": 22.5, "C33": 35.0, "C44": 21.7, "C14": 9.2}, "density_g_per_cm3": 2.96, "hydrostatic_bulk_modulus_GPa": 33.9, "bulk_modulus_bounds_GPa": [33.9, 77.9], "shear_modulus_bounds_GPa": [28.7, 50.2], "universal_anisotropy_index": 5.0, "bulk_over_shear_modulus": 1.42, "young_moduli_along_x_y_z_GPa": [194, 194, 31.5], "linear_compressibilities_along_x_y_z_per_TPa": [1.38, 1.38, 26.8], "longitudinal_sound_speed_km_per_s": 6.06, "transverse_sound_speed_km_per_s": 3.65, "mean_sound_speed_km_per_s": 4.04, "debye_temperature_K": 518, "minimum_lattice_thermal_conductivity_W_per_m_K": 1.4}, "structure": {"cell": {"a": 4.442, "c": 19.744}, "sites": [["Rb", "3a", 0, 0, 0], ["Be", "6c", 0, 0, 0.1952], ["B", "3b", 0, 0, 0.5], ["O", "9e", 0.3087, 0, 0.5], ["F", "6c", 0, 0, 0.2725]], "relaxed_in": "r²SCAN", "starting_structure": "a measured one from the Crystallography Open Database"}, "ground_state": {"method": "r²SCAN", "program": "dft", "energy_above_hull_meV_per_atom": 0, "magnetic_order": "none"}, "notes_on_the_results": {"notes": ["The crystal is so anisotropic that its polycrystal's moduli are only a rough guide."]}, "run_times": {"this_property": ["r²SCAN relaxation in a fixed cell for the elastic constants, 4 runs (9 atoms, 196 k-points): from 13 s to 24 s (both of those: 5 steps) on 16 vCPUs (AMD EPYC), summing to 66 s.", "r²SCAN relaxation in a fixed cell for the elastic constants (9 atoms, 196 k-points, 2 steps): 12 s on 4 vCPUs (AMD EPYC).", "Together these used 18 vCPU-minutes."]}}